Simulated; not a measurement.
{"formula": "Sc2Mo3O12", "space_group": "Pbcn", "property": "lattice thermal conductivity", "of": {"temperature_K": 600}, "method": {"name": "the phonons' Boltzmann equation with three-phonon, four-phonon and isotope scattering, and wave-like tunnelling between branches, on forces from r²SCAN", "program": "The DFT code, phono3py 4.13 and FourPhonon 1.3, with our own scripts for the force constants", "known_error": "In our tests near 300 K, some in PBEsol, crystals that were too anharmonic for this method or had imaginary modes came out at 0.3 to 4 times the measured value."}, "notes": ["The crystal is taken as perfectly ordered, and any mixing of its elements on one kind of site, as in a solid solution, would usually lower the conductivity, and greatly if their masses differ widely.", "An element's sites are numbered in the order in which the structure lists them.", "Wavevectors q are in the reciprocal axes of the conventional cell.", "The remaining notes are on the crystal's structure and ground state.", "In a wide-gap oxide of Ti, V, Nb, Ta, Mo or W, the gap in r²SCAN is typically 0 to 15% below the measured edge of absorption, by our tests."], "caution": "Some of these results are doubtful; see the notes after them.", "structure": {"cell": {"a": 13.296, "b": 9.591, "c": 9.686}, "sites": [["Sc", "8d", 0.119, 0.2492, 0.0349], ["Mo", "4c", 0, 0.9753, 0.25], ["Mo", "8d", 0.1447, 0.3968, 0.3804], ["O", "8d", 0.0275, 0.3231, 0.4225], ["O", "8d", 0.0592, 0.13, 0.8749], ["O", "8d", 0.0909, 0.0824, 0.1706], ["O", "8d", 0.1402, 0.4216, 0.9074], ["O", "8d", 0.1709, 0.3638, 0.2049], ["O", "8d", 0.2386, 0.3226, 0.4859]], "relaxed_in": "r²SCAN", "starting_structure": "a calculated one from the Materials Project"}, "values": {"conductivity_W_per_m_K": null}, "ground_state": {"method": "r²SCAN", "program": "dft", "energy_above_hull_meV_per_atom": 0, "magnetic_order": "none"}, "notes_on_the_results": {"notes": ["The conductivity isn't settled, since at 600 K the calculated widths of its phonons are on average 32.7% of their frequencies, counting none as over 100%, and we trust this perturbation theory only up to 8%. Without four-phonon scattering, whose calculated rates are unsure once they are so high, the mean width would be 10.0%. The fitted force constants give no imaginary phonon.", "The solution itself came to 0.99 W/(m K), as a mean over directions. That and the figures below may be far off, and count as no values. In our tests, crystals that were too anharmonic mostly came out at 0.4 to 0.9 times their measured conductivities, but CuI at 4 times. The force constants were fitted to the forces in 36 randomly displaced supercells, with Born charges found by perturbation theory with r²SCAN.", "By direction, the solution came to 0.94 W/(m K) along a, 1.05 along b and 0.98 along c.", "The heat capacity is 2.06 MJ/(m³ K). In displacements as large as classical thermal motion's, the cubic forces are 21% of the harmonic ones. The strongest bonds set that figure, which says little of a loosely held atom. Over all the modes, most of which carry little heat, the phonons' widths are on average 32.7% of their frequencies, and would be 10.0% without four-phonon scattering. Four-phonon collisions make 55% of the scattering of those that carry the heat.", "Half of the heat is carried by phonons below 118 cm⁻¹, and nine tenths below 348, in a spectrum that reaches 1005 and whose widest gap runs from 422 to 813. Half is carried by free paths of over 0.18 nm, in modes that hold 4.8% of the heat capacity. Half is carried by phonons that are faster than 1.4 km/s, and half by those that live longer than 0.15 ps. These medians follow whichever modes still carry the heat, so more scattering can raise them.", "By frequency, in steps of 50 cm⁻¹ from zero, the shares of the heat are 32, 14, 12, 10, 11, 8, 5 and 6%, with 4% above 400. By branch, counted from the lowest at each wavevector, the first 6 carry 8, 10, 4, 5, 2 and 1%, and the other 198 together 70%.", "These are the 8 modes with the largest shares of the heat on this mesh of 75 wavevectors, each with its number of equivalent wavevectors, its frequency, speed and lifetime, and their joint share: branch 2 at q = (0, 1/5, 0), ×2, 21 cm⁻¹, 2.8 km/s, 2.4 ps, 5.7%; branch 1 at q = (0, 1/5, 0), ×2, 17 cm⁻¹, 2.3 km/s, 2.5 ps, 4.1%; branch 4 at q = (0, 0, 1/5), ×2, 35 cm⁻¹, 4.0 km/s, 0.79 ps, 3.8%; branch 2 at q = (0, 1/5, 1/5), ×4, 26 cm⁻¹, 2.3 km/s, 0.91 ps, 2.7%; branch 3 at q = (0, 0, 1/5), ×2, 22 cm⁻¹, 2.9 km/s, 0.82 ps, 2.1%; branch 1 at q = (0, 1/5, 1/5), ×4, 23 cm⁻¹, 2.3 km/s, 0.61 ps, 1.8%; branch 71 at q = (1/3, 2/5, 1/5), ×8, 207 cm⁻¹, 3.0 km/s, 0.14 ps, 1.0%; branch 7 at q = (1/3, 1/5, 0), ×4, 42 cm⁻¹, 3.1 km/s, 0.12 ps, 0.7%. The modes nearest Γ also stand for the longer waves that the mesh misses, so their shares, and those of the lowest frequencies, depend on the mesh. The four-phonon rates are sampled at random, so the lifetime and share of a mode that is scattered mostly that way can be far off.", "It would be 13% higher without four-phonon scattering, the same with one isotope of each element, and the same by relaxation times, which treat every collision as resisting the flow. Tunnelling between modes gives 95% of it, or 0.94 W/(m K), which is left out of the shares of the heat above. In grains of 100 nm, whose walls scatter every phonon, it is 0.99 W/(m K), or 100% as much. Of the heat in those grains, tunnelling aside, half is carried below 121 cm⁻¹ and nine tenths below 349, and the lowest three branches carry 21%. With the bulk crystal's tunnelling, the conductivity within such a grain is 0.94 W/(m K) along a, 1.05 along b and 0.98 along c. Tunnelling isn't calculated again for the mean values without four-phonon scattering, with one isotope of each element and in grains, but is held at 0.94 W/(m K).", "By the fitted force constants, the lowest optical mode at Γ is 16 cm⁻¹, with 89% of its kinetic energy on O (23% on O4 and 17% on O2) and 11% on Mo (10% on Mo1); and the lowest mode of the waves that double the cell, at q = (1/2, 1/2, 0), is 9 cm⁻¹, with 62% of its kinetic energy on O (24% on O2 and 10% on O3) and 29% on Mo (28% on Mo2). Under 40 cm⁻¹ the fit can be off by tens of cm⁻¹, and can hide a weak instability.", "At 600 K its phonons are strongly damped. Heat then also shifts their frequencies, which is left out, and can change the value by a third or more. The widths and the four-phonon share may be too high, and the conductivity too low, since the crystal has stiff bonds, with phonons up to 1005 cm⁻¹, and where such bonds swing, as in a molecular ion, this method can overstate four-phonon scattering.", "In its harmonic spectrum, by frozen waves, a mode at Γ or on the zone's boundary is too soft, beside the calculation's noise, to be sure of its frequency or that it's real."]}, "run_times": {"this_property": ["Drawing of randomly displaced supercells: 7 s on 4 vCPUs (AMD EPYC).", "r²SCAN single point, 40 runs: from 20 s (204 atoms, 1 k-point) to 2.0 min (340 atoms, 2 k-points) on 16 vCPUs, summing to 38 min.", "r²SCAN DFPT permittivity and Born charges with their ground state (68 atoms, 8 k-points, further k-points of its own for the field's response): 3.2 min on 16 vCPUs (Intel Xeon).", "phono3py and FourPhonon, phonon Boltzmann transport with three-phonon scattering and randomly sampled four-phonon processes, after a fit of force constants to given forces (68 atoms, 75 three-phonon q-points): 13 min on 16 vCPUs (AMD EPYC).", "Together these used 14 vCPU-hours."]}}